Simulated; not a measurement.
{"formula": "Cs2Al2GeSi", "space_group": "P4mm", "property": "plasma frequency and Fermi velocity", "method": {"name": "r²SCAN", "program": "The DFT code and BoltzTraP2 26.3.1", "known_error": "In our tests on 28 metals, its plasma frequencies missed the measured ones by 13% in the median and were mostly too high, most of all in the magnets Fe and FeSn, at 1.7 and 2.6 times the measured."}, "notes": ["BoltzTraP2 interpolated the bands from 13860 irreducible k-points. The sums over the Fermi surface are at 300 K, without spin–orbit coupling. The plasma frequency is Drude's, unscreened. All electrons are taken to have one mean free path λ, which isn't calculated. Correlations that make electrons heavier are left out."], "values": {"plasma_frequency_eV": 2.05, "rms_fermi_velocity_1e5_m_per_s": 5.39, "resistivity_times_mean_free_path_1e-16_ohm_m2": 69.9, "lowest_plasma_frequency_eV": 0.26, "highest_plasma_frequency_eV": 2.5, "resistivity_times_mean_free_path_along_best_axis_1e-16_ohm_m2": 47.0, "resistivity_times_mean_free_path_along_worst_axis_1e-16_ohm_m2": null}, "structure": {"cell": {"a": 4.336, "c": 9.414}, "sites": [["Cs", "1a", 0, 0, 0], ["Cs", "1b", 0.5, 0.5, 0.3113], ["Al", "2c", 0.5, 0, 0.6572], ["Ge", "1a", 0, 0, 0.4986], ["Si", "1b", 0.5, 0.5, 0.8092]], "relaxed_in": "r²SCAN", "starting_structure": "a calculated one from the Open Quantum Materials Database"}, "ground_state": {"method": "r²SCAN", "program": "dft", "energy_above_hull_meV_per_atom": 0, "magnetic_order": "none"}, "notes_on_the_results": {"notes": ["The plasma frequency is 2.50 eV in the ab plane and 0.26 along c, with a root mean square of 2.05. On their own k-mesh, these sums have 0.16 states per eV and atom at the Fermi level.", "The resistivity times λ is 47.0 × 10⁻¹⁶ Ω m² in the ab plane and 3300 along c, with a harmonic mean of 69.9. A product of over 999 isn't given as a value, since it is only rough, and the k-mesh's noise can make it far too low."]}, "run_times": {"this_property": ["r²SCAN single point with band energies, 2 runs (6 atoms, 294 k-points): 7 s (bands at 56 k-points) and 8 s (bands at 126 k-points) on 4 vCPUs (AMD EPYC).", "r²SCAN single point with band energies, 15 runs (6 atoms, 294 k-points): from 6 s (bands at 320 k-points) to 56 s (bands at 3,465 k-points) on 16 vCPUs, summing to 5.5 min.", "BoltzTraP2, band interpolation and Boltzmann transport, 5 runs (6 atoms, 4 bands): from 4 s (56 irreducible k-points) to 28 s (1,903 irreducible k-points) on 4 vCPUs, summing to 45 s.", "BoltzTraP2, band interpolation and Boltzmann transport, 2 runs (6 atoms, 4 bands): 2.3 min (5,060 irreducible k-points) and 16 min (13,860 irreducible k-points) on 32 vCPUs.", "Together these used 11 vCPU-hours."]}}